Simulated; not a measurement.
{"formula": "CaScH5", "space_group": "C2/c", "property": "Bader charges", "method": {"name": "r²SCAN, with Bader's analysis of the density", "program": "our DFT code", "known_error": "In our tests on over 100 crystals, our DFT code's and VASP's mean charges of an element differed by 0.01 e in the median, and by about 0.3 e at most, in perchlorates, where our DFT code's match a calculation with all the electrons."}, "notes": ["Sites are numbered by element in the order of the structure's list, and are given only where an element's atoms differ by 0.05 e or more.", "A Bader charge is not an oxidation state: in a salt it's usually smaller, and in an alloy it also counts how the atoms share the space.", "Our own script averages the atoms' charges, and gives any maximum of the density on a bond between two like atoms of a non-metal or metalloid to those atoms.", "The remaining notes are on the crystal's structure and ground state.", "The gap in r²SCAN is typically 20 to 30% too narrow, by our tests."], "structure": {"cell": {"a": 3.888, "b": 14.187, "c": 5.082, "beta": 92.62}, "sites": [["Ca", "4e", 0, 0.1741, 0.25], ["Sc", "4e", 0, 0.4254, 0.25], ["H", "4e", 0, 0.8739, 0.25], ["H", "8f", 0.0036, 0.3141, 0.0073], ["H", "8f", 0.229, 0.463, 0.5953]], "relaxed_in": "r²SCAN", "starting_structure": "a calculated one, made by putting other elements into a structure from the Materials Project or the Crystallography Open Database and relaxing it with the learned potential PET-OMat"}, "values": {"mean_charges_e": {"Ca": 1.52, "Sc": 1.82, "H": -0.67}, "charges_of_unlike_sites_e": {"H1": -0.65, "H2": -0.69, "H3": -0.64}, "mean_basin_volumes_Å3": {"Ca": 13.1, "Sc": 10.0, "H": 9.4}}, "ground_state": {"method": "r²SCAN", "program": "our DFT code", "energy_above_hull_meV_per_atom": 34, "magnetic_order": "none"}, "run_times": {"this_property": ["Our DFT code, r²SCAN single point with Bader charges (14 atoms, 270 k-points): 20 s on 4 vCPUs (Intel Xeon)."]}}